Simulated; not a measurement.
{"formula": "NH4CdCl3", "space_group": "Pnma", "property": "phonon spectrum", "method": {"name": "harmonic phonons by finite displacements in r²SCAN+rVV10", "program": "Our DFT code for the forces and phonopy 4.13 for the interpolation, with our own scripts for the force constants and sums", "known_error": "In our tests of r²SCAN, 11 of 136 crystals with a measured structure had an imaginary mode, and in 7 crystals whose lowest mode was at 20i to 73i cm⁻¹, VASP's lay within 9 cm⁻¹ of it."}, "notes": ["The force constants are from frozen waves at 8 distinct wavevectors, on a superlattice that is at least 7 Å across.", "The LO–TO splitting is from Born charges and ε∞ found by perturbation theory in our DFT code with r²SCAN.", "The optical frequencies at Γ are without the shift of the longitudinal modes.", "The zone's boundary is listed only where a wave doubles the cell.", "The dispersion's lines are in the reciprocal axes of the conventional cell, and run from Γ up to the wave that doubles the primitive cell. A point with * is interpolated, which is least sure for the lowest branches, and can make a real mode imaginary. At ζ = 0 the longitudinal modes have their shift for that direction. On a superlattice under 10 Å across, a low mode with * can be off by half or more, as one was in our test of HfVGe. Only the lowest and the highest modes are listed, and … stands for the rest.", "A negative frequency is an imaginary one.", "Wavevectors q are in the reciprocal axes of the conventional cell.", "The remaining notes are on the crystal's structure and ground state.", "The gap in r²SCAN+rVV10 is typically 20 to 30% too narrow, by our tests."], "caution": "Some of these results are doubtful; see the notes after them.", "structure": {"cell": {"a": 9.013, "b": 3.988, "c": 14.549}, "sites": [["N", "4c", 0.059, 0.25, 0.1762], ["H", "4c", 0.0282, 0.25, 0.1084], ["H", "4c", 0.4653, 0.25, 0.2841], ["H", "8d", 0.1227, 0.0445, 0.1923], ["Cd", "4c", 0.3347, 0.25, 0.9421], ["Cl", "4c", 0.2209, 0.25, 0.7826], ["Cl", "4c", 0.3309, 0.25, 0.5034], ["Cl", "4c", 0.4752, 0.25, 0.102]], "relaxed_in": "r²SCAN+rVV10", "starting_structure": "a calculated one from the Materials Project"}, "values": {"has_imaginary_modes": true, "most_imaginary_frequency_cm-1": -171, "most_imaginary_at": "Γ", "highest_frequency_cm-1": 3430, "optical_frequencies_at_gamma_cm-1": [-171, -169, -156, -156, 33, 37, 51, 51, 53, 57, 57, 65, 68, 71, 85, 86, 86, 96, 105, 108, 111, 111, 112, 113, 120, 121, 131, 131, 132, 147, 150, 150, 151, 159, 161, 162, 164, 170, 170, 171, 173, 176, 177, 177, 178, 181, 183, 183, 185, 187, 193, 199, 201, 201, 202, 203, 205, 213, 221, 222, 230, 233, 233, 234, 239, 243, 246, 246, 274, 1386, 1387, 1390, 1390, 1429, 1433, 1440, 1442, 1464, 1466, 1482, 1496, 1646, 1646, 1652, 1652, 1713, 1716, 1716, 1726, 3285, 3286, 3296, 3298, 3301, 3301, 3301, 3301, 3389, 3390, 3390, 3402, 3420, 3421, 3429, 3429], "highest_longitudinal_frequency_at_gamma_cm-1": 3430, "frequencies_at_zone_boundary_cm-1": {"q = (0, 0, 1/2)": [-170, -170, -156, -156, 22, 22, 23, 23, 38, 38, 51, 51, 57, 57, 70, 70, 73, 73, 88, 88, 100, 100, 111, 111, 112, 112, 120, 120, 123, 123, 132, 132, 151, 151, 154, 154, 159, 159, 164, 164, 168, 168, 170, 170, 175, 175, 177, 177, 182, 182, 183, 183, 196, 196, 202, 202, 204, 204, 204, 204, 219, 219, 231, 231, 235, 235, 240, 240, 243, 243, 278, 278, 1386, 1386, 1390, 1390, 1430, 1430, 1445, 1445, 1465, 1465, 1496, 1496, 1646, 1646, 1652, 1652, 1713, 1713, 1723, 1723, 3286, 3286, 3298, 3298, 3301, 3301, 3301, 3301, 3390, 3390, 3402, 3402, 3421, 3421, 3429, 3429], "q = (1/2, 0, 1/2)": [-163, -163, -162, -162, 32, 32, 37, 37, 38, 38, 50, 50, 51, 51, 80, 80, 87, 87, 89, 89, 91, 91, 92, 92, 121, 121, 124, 124, 124, 124, 124, 124, 151, 151, 155, 155, 163, 163, 164, 164, 168, 168, 168, 168, 176, 176, 181, 181, 183, 183, 186, 186, 197, 197, 197, 197, 201, 201, 203, 203, 219, 219, 220, 220, 239, 239, 244, 244, 257, 257, 259, 259, 1388, 1388, 1389, 1389, 1430, 1430, 1444, 1444, 1477, 1477, 1486, 1486, 1649, 1649, 1649, 1649, 1715, 1715, 1722, 1722, 3292, 3292, 3293, 3293, 3301, 3301, 3301, 3301, 3391, 3391, 3395, 3395, 3426, 3426, 3427, 3427], "q = (1/2, 0, 0)": [-163, -163, -162, -162, 32, 32, 38, 38, 38, 38, 51, 51, 51, 51, 76, 76, 86, 86, 87, 87, 89, 89, 98, 98, 118, 118, 122, 122, 125, 125, 127, 127, 147, 147, 160, 160, 162, 162, 167, 167, 172, 172, 173, 173, 173, 173, 177, 177, 181, 181, 183, 183, 188, 188, 201, 201, 202, 202, 210, 210, 219, 219, 221, 221, 234, 234, 244, 244, 254, 254, 262, 262, 1388, 1388, 1389, 1389, 1430, 1430, 1443, 1443, 1476, 1476, 1486, 1486, 1649, 1649, 1649, 1649, 1715, 1715, 1721, 1721, 3291, 3291, 3293, 3293, 3301, 3301, 3301, 3301, 3391, 3391, 3395, 3395, 3426, 3426, 3427, 3427], "q = (0, 1/2, 0)": [-127, -127, -66, -66, 51, 51, 56, 56, 67, 67, 68, 68, 83, 83, 84, 84, 95, 95, 95, 95, 99, 99, 112, 112, 112, 112, 119, 119, 130, 130, 139, 139, 140, 140, 144, 144, 148, 148, 150, 150, 161, 161, 171, 171, 180, 180, 183, 183, 200, 200, 201, 201, 213, 213, 213, 213, 216, 216, 218, 218, 222, 222, 229, 229, 233, 233, 234, 234, 316, 316, 327, 327, 1404, 1404, 1418, 1418, 1419, 1419, 1424, 1424, 1439, 1439, 1444, 1444, 1664, 1664, 1681, 1681, 1685, 1685, 1689, 1689, 3275, 3275, 3277, 3277, 3334, 3334, 3335, 3335, 3380, 3380, 3380, 3380, 3419, 3419, 3420, 3420], "q = (0, 1/2, 1/2)": [-126, -126, -68, -68, 50, 50, 56, 56, 65, 65, 73, 73, 80, 80, 85, 85, 89, 89, 99, 99, 108, 108, 111, 111, 112, 112, 115, 115, 130, 130, 134, 134, 140, 140, 147, 147, 150, 150, 152, 152, 160, 160, 170, 170, 180, 180, 184, 184, 199, 199, 202, 202, 206, 206, 216, 216, 218, 218, 219, 219, 223, 223, 229, 229, 232, 232, 235, 235, 316, 316, 327, 327, 1404, 1404, 1418, 1418, 1418, 1418, 1424, 1424, 1439, 1439, 1444, 1444, 1664, 1664, 1682, 1682, 1684, 1684, 1690, 1690, 3275, 3275, 3277, 3277, 3334, 3334, 3335, 3335, 3380, 3380, 3380, 3380, 3418, 3418, 3419, 3419], "q = (1/2, 1/2, 1/2)": [-102, -102, -102, -102, 55, 55, 55, 55, 69, 69, 69, 69, 82, 82, 82, 82, 96, 96, 96, 96, 106, 106, 106, 106, 116, 116, 116, 116, 125, 125, 125, 125, 140, 140, 140, 140, 154, 154, 154, 154, 164, 164, 164, 164, 190, 190, 190, 190, 200, 200, 200, 200, 212, 212, 212, 212, 216, 216, 216, 216, 226, 226, 226, 226, 233, 233, 233, 233, 321, 321, 321, 321, 1413, 1413, 1413, 1413, 1420, 1420, 1420, 1420, 1442, 1442, 1442, 1442, 1673, 1673, 1673, 1673, 1686, 1686, 1686, 1686, 3276, 3276, 3276, 3276, 3335, 3335, 3335, 3335, 3380, 3380, 3380, 3380, 3418, 3418, 3418, 3418], "q = (1/2, 1/2, 0)": [-102, -102, -102, -102, 54, 54, 54, 54, 69, 69, 69, 69, 82, 82, 82, 82, 97, 97, 97, 97, 102, 102, 102, 102, 119, 119, 119, 119, 124, 124, 124, 124, 140, 140, 140, 140, 154, 154, 154, 154, 164, 164, 164, 164, 190, 190, 190, 190, 200, 200, 200, 200, 213, 213, 213, 213, 217, 217, 217, 217, 226, 226, 226, 226, 233, 233, 233, 233, 321, 321, 321, 321, 1413, 1413, 1413, 1413, 1419, 1419, 1419, 1419, 1442, 1442, 1442, 1442, 1673, 1673, 1673, 1673, 1686, 1686, 1686, 1686, 3276, 3276, 3276, 3276, 3335, 3335, 3335, 3335, 3380, 3380, 3380, 3380, 3418, 3418, 3418, 3418]}, "dispersion_cm-1": {"(ζ, 0, 0)": {"ζ = 0": [-171, -169, -156, -156, 0, 0, 0, 33, 37, 51, 51, 53, 57, 57, 65, 68, 71, 85, 86, "…", 3402, 3421, 3425, 3429, 3429], "ζ = 1/4*": [-168, -167, -158, -157, 18, 22, 28, 36, 36, 45, 48, 53, 54, 55, 74, 74, "…", 3399, 3423, 3426, 3428, 3429], "ζ = 1/2": [-163, -163, -162, -162, 32, 32, 37, 37, 38, 38, 51, 51, 51, 51, 76, 76, 87, 87, 87, 87, 89, 89, 98, 98, 118, 118, 122, 122, 125, 125, "…", 3301, 3301, 3391, 3391, 3395, 3395, 3426, 3426, 3427, 3427]}, "(0, ζ, 0)": {"ζ = 0": [-171, -169, -156, -156, 0, 0, 0, 33, 37, 51, 51, 53, 57, 57, 65, 68, 74, 85, "…", 3402, 3420, 3421, 3429, 3429], "ζ = 1/4*": [-144, -143, -134, -134, 38, 41, 43, 47, 51, 52, 57, 66, 77, 79, 85, "…", 3390, 3419, 3420, 3424, 3424], "ζ = 1/2": [-127, -127, -66, -66, 51, 51, 56, 56, 67, 67, 68, 68, 83, 83, 84, 84, 95, 95, 95, 95, 99, 99, 112, 112, 112, 112, 119, 119, 130, 130, "…", 3334, 3334, 3335, 3335, 3380, 3380, 3380, 3380, 3419, 3419, 3420, 3420]}, "(0, 0, ζ)": {"ζ = 0": [-171, -169, -156, -156, 0, 0, 0, 33, 37, 51, 51, 53, 57, 57, 65, 68, 71, 85, 85, "…", 3403, 3420, 3421, 3429, 3430], "ζ = 1/4*": [-171, -170, -156, -156, 12, 12, 20, 30, 33, 49, 51, 51, 57, 57, 68, 69, "…", 3403, 3420, 3421, 3429, 3430], "ζ = 1/2": [-170, -170, -156, -156, 22, 22, 23, 23, 38, 38, 51, 51, 57, 57, 70, 70, 73, 73, 88, 88, 100, 100, 111, 111, 111, 111, 120, 120, 123, 123, "…", 3301, 3301, 3390, 3390, 3402, 3402, 3421, 3421, 3429, 3429]}}, "density_of_states": {"bin_width_cm-1": 200, "percent_of_modes": [44, 19, 0, 0, 0, 0, 2, 9, 7, 0, 0, 0, 0, 0, 0, 0, 11, 4], "percent_imaginary": 3.7}, "mean_frequency_cm-1": null, "zero_point_energy_meV_per_atom": null, "vibrational_entropy_J_per_K_mol_atoms": null, "isochoric_heat_capacity_J_per_K_mol_atoms": null}, "ground_state": {"method": "r²SCAN+rVV10", "program": "our DFT code", "energy_above_hull_meV_per_atom": 0, "magnetic_order": "none"}, "notes_on_the_results": {"notes": ["There are imaginary modes at 8 of the 8 wavevectors that were calculated. The lowest calculated mode is 171i cm⁻¹ at Γ. It has 100% of its kinetic energy on H. H moves furthest. So the crystal would distort at 0 K, unless zero-point motion prevents it. Heat can make such a structure stable, which harmonic phonons can't show.", "The sums over the modes don't count as values, since they need every mode to be real. With every imaginary mode, which is 3.7% of all, taken as a real one of the same size, the sums over the zone give a mean frequency of 883 cm⁻¹, a zero-point energy of 164.1 meV per atom, and at 298 K an entropy of 24.0 and a heat capacity of 15.9 J/(K·mol of atoms). The lowest gap in the spectrum runs from 327 to 1386 cm⁻¹."]}, "run_times": {"this_property": ["Our DFT code, r²SCAN+rVV10 single point, 146 runs: from 12 s (36 atoms, 32 k-points) to 53 s (72 atoms, 16 k-points) on 16 vCPUs, summing to 65 min.", "Our DFT code, r²SCAN DFPT permittivity and Born charges with their ground state (36 atoms, 20 k-points, further k-points of its own for the field's response): 25 s on 16 vCPUs (AMD EPYC).", "phonopy, phonon spectrum and thermal properties from given force constants (36 atoms): 9 s on 4 vCPUs (AMD EPYC).", "phonopy, phonon density of states from given force constants (36 atoms): 3 s on 4 vCPUs (AMD EPYC).", "phonopy, phonon dispersion from given force constants (36 atoms): 3 s on 4 vCPUs (AMD EPYC).", "Together these used 18 vCPU-hours."]}}